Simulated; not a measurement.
{"formula": "CoMnRuO6", "space_group": "P4_2nm", "property": "magnetic ground state among collinear orders", "method": {"name": "r²SCAN+U (U = 2.3 eV on Co and 1.7 eV on Mn)", "program": "dft", "known_error": "On oxides and halides with a U in our tests, it told rightly whether a magnet has a net moment or is an antiferromagnet in 158 of 184, missed measured ordered moments by 0.3 μB on average, and gave an order to 10 of 11 that really have none. Its competing phases and elements may have used any of our builds. Put on one zero, their energies agreed within 0.13 meV per atom in nine of ten, but about one magnetic run in fifty ended in another state."}, "notes": ["The moments are spins alone, and a site's is that within a sphere whose radius is about 0.4 of its atom's shortest bond. That holds only a third to three quarters of a 4d or 5d ion's spin.", "A label such as O2 counts that element's sites, in the structure's order."], "caution": "Some of these results are doubtful; see the notes after them.", "values": {"magnetic_order": "ferrimagnetic", "kind_of_order_is_decided_in_this_method": true, "net_moment_μB_per_formula_unit": 2.0, "magnetisation_T": 0.27, "site_moments_μB": {"Mn": 2.56, "Ru": -0.53, "O2": -0.04, "O3": -0.07}, "whole_band_gap_of_the_insulating_spin_eV": 0.35, "list_of_orders": [{"order": "parallel spins on Mn with Ru opposed", "energy_meV_per_magnetic_atom": 0}, {"order": "Co and Mn opposed to Ru (spins opposed in all of the Mn–Ru pairs at 2.92 Å, all of the Co–Ru pairs at 2.94 Å and none of the Co–Mn pairs at 3.44 Å) (2.8 μB on Co and 1.3 μB on Ru)", "energy_meV_per_magnetic_atom": 181}, {"order": "Co opposed to Mn and Ru (spins opposed in none of the Mn–Ru pairs at 2.92 Å, all of the Co–Ru pairs at 2.94 Å and all of the Co–Mn pairs at 3.44 Å) (2.8 μB on Co and 1.3 μB on Ru)", "energy_meV_per_magnetic_atom": 191}, {"order": "Co and Ru opposed to Mn (spins opposed in all of the Mn–Ru pairs at 2.92 Å, none of the Co–Ru pairs at 2.94 Å and all of the Co–Mn pairs at 3.44 Å) (2.9 μB on Co and 1.3 μB on Ru)", "energy_meV_per_magnetic_atom": 386}]}, "structure": {"cell": {"a": 4.399, "c": 8.8}, "sites": [["Co", "2a", 0, 0, 0], ["Mn", "2a", 0, 0, 0.3343], ["Ru", "2a", 0, 0, 0.6661], ["O", "4c", 0.1942, 0.1942, 0.1665], ["O", "4c", 0.1961, 0.1961, 0.8364], ["O", "4c", 0.1977, 0.1977, 0.496]], "relaxed_in": "r²SCAN+U (U = 2.3 eV on Co and 1.7 eV on Mn)", "starting_structure": "a calculated one from the Alexandria database"}, "ground_state": {"method": "r²SCAN+U", "program": "dft", "energy_above_hull_meV_per_atom": 25}, "notes_on_the_results": {"notes": ["By their coarse meshes of k-points, the list's energies can be several meV off.", "The polarisation is averaged over about 0.1 eV, and is negative since it favours the minority spin.", "Spins are opposed in all of the Mn–Ru pairs at 2.92 Å and in all at 3.44 Å.", "This is the lowest state found from 33 collinear starts. The list's distances and energies, per Mn or Ru atom, are from rougher runs with fewer k-points, on the structure relaxed from parallel spins. With the two compared states relaxed and with the full k-points, the best other state whose large spins aren't parallel lies 24 meV per Mn or Ru atom higher. The list leaves out further states, from +223 up.", "The best other state, which lay at +181 meV per Mn or Ru atom in the rougher runs, has relaxed into a structure that differs from the ground state's by a strain of up to 1.8% and shifts of up to 0.07 Å. A start with parallel spins that is relaxed from there falls into another state of its spins, and reaches no clearly lower form.", "The electrons with a U may settle in several states, and this is the lowest that a search found in this cell. A run that starts from free atoms' orbitals, with high parallel spins, ends instead in another metallic state. That lies 28 meV per atom above the lowest state that a search of the orbitals finds, with both on a starting guess that a learned potential had relaxed and DFT hadn't.", "It is a half-metal, with its gap in the majority spin. The polarisation's average reaches an edge of that gap, so the polarisation isn't a half-metal's 100% in the other spin, and the crystal may only be near one.", "The crystal comes out as a metal with its U, which suits insulators: a U favours moments, and an order of charges or orbitals that would open a gap can be missed.", "The ground state leaves out spin–orbit coupling, which is strong on Ru, and can change or remove the moments, and with them the order and any gap."]}}